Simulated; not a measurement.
{"formula": "C6H5CuN4O2S", "space_group": "P2_1/c", "property": "electric field gradients and quadrupole couplings", "method": {"name": "r²SCAN+rVV10", "program": "dft", "known_error": "In our tests on 74 crystals, 83 quadrupole couplings of various elements lay typically 10% from the measured ones, and within 25% four times in five, though small ones can be far off."}, "notes": ["The gradients are for atoms at rest. Vzz is the tensor's principal value of largest size. A coupling is the size of eQVzz/h, for the isotope's tabulated quadrupole moment Q (Stone, IAEA, INDC(NDS)-0833, 2021). A site's number counts its element's sites in the structure's order.", "Our tests had no ²H, and no ¹⁴N in a molecule. Where water or a CH₃, NH₃ or NH₄ group turns, a measured coupling is an average, and can be far smaller.", "The remaining notes are on the crystal's structure and ground state.", "r²SCAN+rVV10 puts Cu's and Ag's filled d levels too high, so such a compound's gap is typically 0.6 to 1.1 eV too narrow, and can close."], "caution": "Some of these results are doubtful; see the notes after them.", "values": {"sites": {"Cu": {"Vzz_1e21_V_per_m2": -5.65, "asymmetry": 0.47, "Vzz_axis": "at 29° to its shortest bond (to N)", "isotope": "63Cu", "quadrupole_coupling_size_MHz": 30.1, "highest_NQR_line_MHz": 15.6}, "C1": {"Vzz_1e21_V_per_m2": 2.74, "asymmetry": 0.78}, "C2": {"Vzz_1e21_V_per_m2": 1.9, "asymmetry": 0.61}, "C3": {"Vzz_1e21_V_per_m2": 3.27, "asymmetry": 0.68}, "C4": {"Vzz_1e21_V_per_m2": 3.85, "asymmetry": 0.29}, "C5": {"Vzz_1e21_V_per_m2": 2.64, "asymmetry": 0.72}, "C6": {"Vzz_1e21_V_per_m2": -2.79, "asymmetry": 0.05}, "O1": {"Vzz_1e21_V_per_m2": -21.8, "asymmetry": 0.73, "isotope": "17O", "quadrupole_coupling_size_MHz": 13.5, "highest_NQR_line_MHz": 3.73}, "O2": {"Vzz_1e21_V_per_m2": -21.5, "asymmetry": 0.8, "isotope": "17O", "quadrupole_coupling_size_MHz": 13.3, "highest_NQR_line_MHz": 3.63}, "N1": {"Vzz_1e21_V_per_m2": -5.47, "asymmetry": 0.49, "isotope": "14N", "quadrupole_coupling_size_MHz": 2.7, "highest_NQR_line_MHz": 2.36}, "N2": {"Vzz_1e21_V_per_m2": -7.17, "asymmetry": 0.26, "isotope": "14N", "quadrupole_coupling_size_MHz": 3.54, "highest_NQR_line_MHz": 2.89}, "N3": {"Vzz_1e21_V_per_m2": -3.08, "asymmetry": 0.4, "isotope": "14N", "quadrupole_coupling_size_MHz": 1.52, "highest_NQR_line_MHz": 1.29}, "N4": {"Vzz_1e21_V_per_m2": -2.08, "asymmetry": 0.5, "isotope": "14N", "quadrupole_coupling_size_MHz": 1.03, "highest_NQR_line_MHz": 0.899}, "H1": {"Vzz_1e21_V_per_m2": 2.87, "asymmetry": 0.09, "isotope": "2H", "quadrupole_coupling_size_MHz": 0.198, "highest_NQR_line_MHz": 0.153}, "H2": {"Vzz_1e21_V_per_m2": 3.54, "asymmetry": 0.16, "isotope": "2H", "quadrupole_coupling_size_MHz": 0.244, "highest_NQR_line_MHz": 0.193}, "H3": {"Vzz_1e21_V_per_m2": 3.46, "asymmetry": 0.17, "isotope": "2H", "quadrupole_coupling_size_MHz": 0.239, "highest_NQR_line_MHz": 0.189}, "H4": {"Vzz_1e21_V_per_m2": 2.75, "asymmetry": 0.05, "isotope": "2H", "quadrupole_coupling_size_MHz": 0.19, "highest_NQR_line_MHz": 0.145}, "H5": {"Vzz_1e21_V_per_m2": 2.78, "asymmetry": 0.03, "isotope": "2H", "quadrupole_coupling_size_MHz": 0.192, "highest_NQR_line_MHz": 0.145}, "S": {"Vzz_1e21_V_per_m2": 21.1, "asymmetry": 0.23, "isotope": "33S", "quadrupole_coupling_size_MHz": 35.4, "highest_NQR_line_MHz": 17.9}}}, "structure": {"cell": {"a": 5.901, "b": 13.992, "c": 10.413, "beta": 108.67}, "sites": [["Cu", "4e", 0.0736, 0.0694, 0.4355], ["C", "4e", 0.0113, 0.2225, 0.8827], ["C", "4e", 0.0792, 0.6298, 0.6097], ["C", "4e", 0.2076, 0.7154, 0.9877], ["C", "4e", 0.2394, 0.6161, 0.5415], ["C", "4e", 0.3037, 0.6955, 0.479], ["C", "4e", 0.5001, 0.5145, 0.1538], ["O", "4e", 0.4164, 0.1107, 0.0825], ["O", "4e", 0.5012, 0.7452, 0.8391], ["N", "4e", 0.0538, 0.7012, 0.0555], ["N", "4e", 0.1651, 0.2393, 0.8153], ["N", "4e", 0.3221, 0.0422, 0.3606], ["N", "4e", 0.4723, 0.6863, 0.4073], ["H", "4e", 0.0205, 0.5707, 0.6583], ["H", "4e", 0.2249, 0.1862, 0.7687], ["H", "4e", 0.2255, 0.1938, 0.3086], ["H", "4e", 0.2583, 0.6538, 0.9399], ["H", "4e", 0.3146, 0.5465, 0.5347], ["S", "4e", 0.2503, 0.0259, 0.6716]], "relaxed_in": "r²SCAN+rVV10", "starting_structure": "a measured one from the Crystallography Open Database"}, "ground_state": {"method": "r²SCAN+rVV10", "program": "dft", "energy_above_hull_meV_per_atom": 360, "magnetic_order": "none"}, "notes_on_the_results": {"notes": ["By Löwdin's projections, Cu's d orbitals hold 9.75 electrons, and dxy + dx²−y² − (dxz + dyz)/2 − dz² is +0.04, with z along the axis of Vzz. These counts move charge from anions to cations, so they compare only between sites with like neighbours, and to about 0.03 electron. A positive imbalance makes Vzz more positive, but uneven p orbitals, which aren't counted, often outweigh it.", "Where the asymmetry is near 1, Vzz's sign and axis say little.", "The remaining notes are on the crystal's structure and ground state.", "Its volume ends 8% smaller than in the measured structure from which it began. The calculation leaves out thermal and zero-point expansion."]}, "run_times": {"this_property": ["r²SCAN+rVV10 single point with electric field gradients (76 atoms, 48 k-points): 40 s on 16 vCPUs (AMD EPYC).", "r²SCAN+rVV10 single point (76 atoms, 48 k-points): 64 s on 16 vCPUs (AMD EPYC).", "Together these used 28 vCPU-minutes."]}}